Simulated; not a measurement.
{"formula": "CeCuGeH", "space_group": "P-3m1", "property": "band gap", "method": {"name": "HSE06, without phonons or spin–orbit coupling", "program": "dft", "known_error": "In our tests HSE06 closed several narrow gaps, of up to 0.3 eV, and an optical one of 0.75 eV. A zero can also be false where the real crystal has a lower symmetry."}, "notes": ["The run keeps the crystal's symmetry, so it could miss a gap that needs orbitals or charges to order.", "The remaining notes are on the crystal's structure and ground state.", "r²SCAN leaves the 4f electron of trivalent Ce at the Fermi level, which can make an insulator a metal. A partly filled 4f shell has several states in r²SCAN, and a calculation can end in one that is up to 0.1 eV per atom above the lowest.", "r²SCAN can give a metal moments that are too large, or that the real one lacks, and can choose the wrong order."], "caution": "The crystal's structure or ground state is in some doubt; see the notes after the results.", "values": {"band_gap_eV": 0.0, "sizes_of_the_largest_moments_within_atomic_spheres_μB": {"Ce": 0.97}}, "structure": {"cell": {"a": 4.165, "c": 8.396}, "sites": [["Ce", "1a", 0, 0, 0], ["Ce", "1b", 0, 0, 0.5], ["Cu", "2d", "1/3", "2/3", 0.2387], ["Ge", "2d", "1/3", "2/3", 0.7235], ["H", "2d", "1/3", "2/3", 0.041]], "relaxed_in": "r²SCAN", "starting_structure": "a calculated one from the Materials Project"}, "ground_state": {"method": "r²SCAN", "program": "dft", "energy_above_hull_meV_per_atom": 6, "band_gap_eV": 0.0, "magnetic_order": "antiferromagnetic"}, "notes_on_the_results": {"notes": ["The remaining notes are on the crystal's structure and ground state.", "The crystal lies 6 meV per atom above another structure of this formula, one from Alexandria in space group P3m1.", "In its magnetic order, a distortion shifts atoms by up to 0.01 Å, which is averaged out in the structure that is given."]}, "run_times": {"this_property": ["HSE06 single point with band energies, 2 runs (32 atoms, 36 k-points, bands at 13 k-points, spin-polarised): 64 min to 3.3 h each on 32 vCPUs (Intel Xeon).", "PBEsol+U single point, with its SCF unconverged (32 atoms, 8 k-points, spin-polarised): 3.8 min on 4 vCPUs (Intel Xeon).", "PBEsol+U single point (32 atoms, 8 k-points, spin-polarised): 16 min on 4 vCPUs (Intel Xeon).", "PBEsol+U single point (32 atoms, 8 k-points, spin-polarised): 84 s on 16 vCPUs (Intel Xeon).", "PBEsol+U search for the lowest filling of the orbitals (32 atoms, 8 k-points, spin-polarised, light settings): 15 min on 4 vCPUs (Intel Xeon).", "Together these used 143 vCPU-hours."]}}